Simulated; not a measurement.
{"formula": "K2PbSnCl6", "space_group": "R3", "property": "refractive index and optical absorption", "method": {"name": "r²SCAN+rVV10 by independent particles, moved to HSE06's gap, without excitons, local fields, phonons or spin–orbit coupling", "program": "dft", "known_error": "In our tests on 54 crystals with direct gaps over 1.2 eV, it missed the refractive index measured below the gap by 3% on average, while Abbe numbers were about a quarter too high, and absorption near the edge was often only half the measured."}, "notes": ["The onsets share the error of HSE06's gap. In our tests on 56 compounds of Tl, Pb or Bi, HSE06 without spin–orbit coupling missed the measured gap by 0.5 eV on average, and was usually too wide.", "If this is a halide perovskite, its gap with the coupling is far too narrow: in our tests by 0.5 eV with germanium, and in static cubic cells by 1.1 to 2.1 with tin and 1.5 with lead.", "The remaining notes are on the crystal's structure and ground state.", "Without spin–orbit coupling, the gap in r²SCAN+rVV10 of a halide of Tl or Pb is typically about 10% too narrow.", "With spin–orbit coupling a gap in r²SCAN+rVV10 is usually too narrow, so it needn't be nearer the real one than the gap without."], "caution": "Some of these results are doubtful; see the notes after them.", "structure": {"cell": {"a": 7.818, "c": 17.817}, "sites": [["K", "3a", 0, 0, 0], ["K", "3a", 0, 0, 0.5006], ["Pb", "3a", 0, 0, 0.2287], ["Sn", "3a", 0, 0, 0.7281], ["Cl", "9b", 0.0708, 0.3768, 0.7987], ["Cl", "9b", 0.08, 0.7002, 0.3024]], "relaxed_in": "r²SCAN+rVV10", "starting_structure": "a calculated one from the Alexandria database"}, "values": {"refractive_index_at_long_wavelengths": 1.89, "electronic_permittivity": 3.56, "refractive_index_at_589_nm": 1.96, "refractive_index_at_589_nm_by_polarisation": {"across c": 1.98, "along c": 1.93}, "birefringence_at_long_wavelengths": 0.036, "birefringence_at_589_nm": 0.042, "abbe_number": 15, "onset_of_direct_absorption_at_1_per_μm_eV": 3.78, "onset_above_band_gap_eV": 0.01, "onset_of_direct_absorption_at_10_per_μm_eV": 4.0, "direct_absorption_at_589_nm_per_μm": 0, "efficiency_of_an_ideal_solar_cell_0.5_μm_thick_by_direct_absorption_percent": 0.3}, "ground_state": {"method": "r²SCAN+rVV10", "program": "dft", "energy_above_hull_meV_per_atom": 45, "magnetic_order": "none"}, "notes_on_the_results": {"notes": ["Every transition is moved up by 0.44 eV, which makes the least direct gap 3.78 eV, as in HSE06. That is also its band gap.", "The transition across r²SCAN+rVV10's least direct gap, at Γ, is allowed: its Kane energy 2|p|²/m is 3.86 eV, as a mean over polarisations (5.8 across c and 0.00 along c). That is summed over the 2 transitions within about 0.03 eV of the lowest.", "The polarisations' onsets lie close together: their spread, from where one reaches 1 per μm to where all do, is 0.05 eV.", "Up to 11 eV, the mean ε₂, smoothed by 0.1 eV, has peaks of 4.6 at 4.4 eV, 3.2 at 5.2 eV, 5.3 at 6.3 eV and 3.1 at 9.7 eV.", "Spin–orbit coupling, which is left out, narrows the least direct gap by 0.74 eV, and may move the onsets by as much. A solar cell's efficiency could be far from this one."]}, "run_times": {"this_property": ["HSE06 single point with band energies (10 atoms, 3×3×3 k-mesh, bands at 2 k-points): 18 s on 16 vCPUs (AMD EPYC).", "r²SCAN+rVV10 single point with independent-particle optics (10 atoms, 4×4×4 k-mesh, 99 bands, k·p interpolation between the k-points): 30 s on 4 vCPUs (AMD EPYC).", "r²SCAN+rVV10 single point with independent-particle optics (10 atoms, 4×4×4 k-mesh, 1 k-point for the optics, 23 empty bands): 22 s on 4 vCPUs (AMD EPYC).", "Together these used 8.3 vCPU-minutes."]}}